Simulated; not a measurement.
{"formula": "W2RhPt", "space_group": "Cmmm", "property": "orbital make-up of the electronic states", "method": {"name": "r²SCAN, with Löwdin's projections of the states", "program": "our DFT code", "known_error": "In our tests on 61 crystals, our DFT code and VASP agreed within 0.05 eV on a centre and 1 point on a share nine times in ten, but another choice of orbitals often changes a share by 10 to 60% of itself, and typically moves a centre by 0.1 eV, or by 0.3 for an early metal's d and 0.7 for a metal's p."}, "notes": ["Our DFT code projects the states on free atoms' orbitals, made orthogonal by Löwdin's method, and our own script averages over energy, so counts and shares are approximate.", "A shell's centre is the mean energy of the middle 80% of its filled states, over all its element's atoms, and its marks are the means around their 10% and 90% points. Its count includes its share of the bonds, so a formally empty shell has one too.", "Energies are from the Fermi level, and states are counted down to −12 eV, or −17 for W 5d. A shell may have gaps between its marks, so its centre is a mean and needn't be a level. Weight in a distant band can pull a mark far out, and the centre too.", "Densities of states are of both spins, and are converged to about 5%, except beside narrow peaks and in dips. Those at the Fermi level are averaged over about 0.1 eV, so beside a steep edge they take in its tail.", "The rest of the states lies in shells that aren't named, such as most elements' outer s, or in no orbital, as between the atoms. Most metals' empty p shells aren't projected on, so their neighbours' counts and shares take in part of that weight.", "These states are calculated without spin–orbit coupling, which would split Pt 5d and W 5d."], "values": {"filled_shells": {"W 5d": {"electrons_per_atom": 4.9, "centre_eV": -3.27, "lower_mark_eV": -6.4, "upper_mark_eV": -0.8}, "Rh 4d": {"electrons_per_atom": 8.2, "centre_eV": -3.43, "lower_mark_eV": -5.9, "upper_mark_eV": -1.4}, "Pt 5d": {"electrons_per_atom": 8.7, "centre_eV": -4.89, "lower_mark_eV": -6.8, "upper_mark_eV": -2.2}}, "states_at_the_fermi_level_per_eV_per_atom": 0.59, "mean_states_per_eV_per_atom_in_ranges_from_the_fermi_level": {"−1.5 to 0 eV": 0.63, "−0.3 to 0 eV": 0.47, "0 to 0.3 eV": 0.74, "0 to 1.5 eV": 0.82}, "shares_at_the_fermi_level_percent": {"W 5d": 61, "Rh 4d": 18, "Pt 5d": 13, "the rest": 9}, "states_at_the_fermi_level_per_eV_per_atom_of_its_element": {"W 5d": 0.72, "Rh 4d": 0.42, "Pt 5d": 0.3}}, "structure": {"cell": {"a": 5.438, "b": 8.083, "c": 2.72}, "sites": [["W", "4e", 0.25, 0.25, 0], ["Rh", "2c", 0.5, 0, 0.5], ["Pt", "2d", 0, 0, 0.5]], "relaxed_in": "r²SCAN", "starting_structure": "a calculated one from the Alexandria database"}, "ground_state": {"method": "r²SCAN", "program": "our DFT code", "energy_above_hull_meV_per_atom": 56, "magnetic_order": "none"}, "notes_on_the_results": {"notes": ["Within 1.5 eV of the Fermi level the density of states, per eV and atom and averaged over about 0.1 eV, is highest (0.97) at −1.30 eV. Within 1.5 eV of the Fermi level it is lowest (0.39) at −0.35 eV.", "The remaining notes are on the crystal's structure and ground state.", "Another structure of this formula, one from Alexandria in space group Pmm2, lies 42 meV per atom below the crystal."]}, "run_times": {"this_property": ["Our DFT code, r²SCAN single point with density of states (4 atoms, 832 k-points, 5,400-point k-mesh for the density of states): 40 s on 4 vCPUs (Intel Xeon)."]}}